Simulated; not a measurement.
{"formula": "Ag2NiScF7", "space_group": "Imm2", "property": "surface energy and band edges", "of": {"face": "(0 1 1)", "terminations": ["2 F, with F at 0.42 Å beneath it as cut", "F, with F at 1.51 Å beneath it as cut"]}, "method": {"name": "r²SCAN+U (U = 2.4 eV on Ni) on a slab", "program": "dft"}, "notes": ["The cut isn't flat, but goes round some atoms.", "The cut breaks 8.2 Ag–F (2.35 to 2.46 Å) and 4.1 Ni–F (2.00 Å) bonds per nm², besides 2.1 Ag–F (2.77 Å) contacts, for the two new faces together.", "The slab's two sides differ, so its energy and stress are their means, and any pair of numbers is in the order of the terminations.", "With a U, the d or f electrons at a face may have several states, and no other was sought.", "The slab is bare and stoichiometric. A learned potential (PET-OMat) chose its cut.", "The remaining notes are on the crystal's structure and ground state.", "In our tests on five chlorides and bromides, the gap in r²SCAN with a U was up to 1.5 eV too narrow. We have tested no fluoride, whose gap may be several eV too narrow.", "r²SCAN+U can choose the wrong magnetic order, or give one to a crystal that really has none."], "caution": "Some of these results are doubtful; see the notes after them.", "structure": {"cell": {"a": 7.432, "b": 10.525, "c": 7.778}, "sites": [["Ag", "4c", 0.2421, 0, 0], ["Ag", "4d", 0, 0.2658, 0.2105], ["Ni", "4c", 0.2481, 0, 0.4618], ["Sc", "4d", 0, 0.2481, 0.7148], ["F", "2a", 0, 0, 0.371], ["F", "2b", 0, 0.5, 0.0482], ["F", "4d", 0, 0.1545, 0.944], ["F", "4d", 0, 0.3487, 0.4907], ["F", "8e", 0.1978, 0.1325, 0.6392], ["F", "8e", 0.1999, 0.3666, 0.7848]], "relaxed_in": "r²SCAN+U (U = 2.4 eV on Ni)", "starting_structure": "a calculated one from the Materials Cloud three-dimensional crystals database, as copied in the data set Massive Atomic Diversity", "slab": {"atoms": 66, "thickness_A": 18.8, "surface_cell": {"a": 7.43, "b": 7.53, "gamma": 60.4}}}, "values": {"mean_surface_energy_J_per_m2": null, "ionisation_energy_eV": null, "electron_affinity_eV": null}, "ground_state": {"method": "r²SCAN+U", "program": "dft", "energy_above_hull_meV_per_atom": 13, "magnetic_order": "antiferromagnetic"}, "notes_on_the_results": {"notes": ["As cut, the slab has an electric field inside, from a polar cut or from charge that passes between its sides, and it wasn't relaxed. Another termination of this face needn't have one. Such a field tilts a slab's levels, and makes its energy depend on its thickness. So its figures are unreliable, and none is given as a value."], "on_the_method": {"known_error": "None applies, since it gives no value."}}, "run_times": {"this_property": ["The learned potential PET-OMat, first guess at the structure, which DFT may not use (22 atoms): 11 s on 4 vCPUs (AMD EPYC).", "The learned potential PET-OMat, screening and relaxations of candidate slabs, 6 runs: from 9 s (at most 96 atoms) to 11 min (at most 96 atoms, 11 faces) on 16 vCPUs (AMD EPYC), summing to 25 min.", "r²SCAN+U single point, 22 runs (spin-polarised): from 23 s (22 atoms, 42 k-points) to 34 min (154 atoms, 9 k-points, cell with vacuum) on 16 vCPUs (Intel Xeon), summing to 2.8 h.", "r²SCAN+U single point (22 atoms, 36 k-points, spin-polarised): 86 s on 4 vCPUs (Intel Xeon).", "r²SCAN+U single point, 2 runs (132 atoms, spin-polarised, cell with vacuum): 13 min (32 k-points) and 13 min (36 k-points) on 32 vCPUs (Intel Xeon).", "r²SCAN+U relaxation in a fixed cell, 4 runs (6 k-points, spin-polarised, cell with vacuum): from 9.4 min (88 atoms, 14 steps) to 17 min (132 atoms, 10 steps) on 16 vCPUs (Intel Xeon), summing to 51 min.", "r²SCAN+U single point with band energies, 2 runs (132 atoms, 6 k-points, bands at 17 k-points, spin-polarised, cell with vacuum): 17 to 24 min each on 16 vCPUs (Intel Xeon).", "r²SCAN+U single point with band energies (22 atoms, 3×3×3 k-mesh, bands at 1 k-point, spin-polarised): 57 s on 4 vCPUs (Intel Xeon).", "HSE06 single point with band energies (22 atoms, 3×3×3 k-mesh, bands at 1 k-point, spin-polarised): 96 s on 16 vCPUs (AMD EPYC).", "Together these used 91 vCPU-hours.", "These runs were for 9 cuts of its faces together."]}}